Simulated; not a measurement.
{"formula": "BaFe4Sb12", "space_group": "Im-3", "property": "altermagnetism and spin splitting", "method": {"name": "r²SCAN", "program": "dft", "known_error": "Its classing of a given order agreed with a second analysis for all 137 antiferromagnets in our tests, so it is as sure as the calculated order and structure."}, "notes": ["In the calculated order, spins are opposed in all of the Fe–Fe pairs at 4.63 Å and in none at 6.54 Å. The real crystal's pattern can be another.", "The values leave out spin–orbit coupling.", "The remaining notes are on the crystal's structure and ground state.", "r²SCAN puts the magnetic metals Cr, Fe and Co too low in energy beside many of their compounds, so one that has been made can seem unstable, most of all where that element is among its competing phases.", "r²SCAN can give a metal moments that are too large, or that the real one lacks, and can choose the wrong order."], "values": {"is_altermagnet": false, "largest_spin_moment_within_a_sphere_μB": 1.48, "best_other_order_less_best_altermagnet_meV_per_magnetic_atom": -22}, "structure": {"cell": {"a": 9.254}, "sites": [["Ba", "2a", 0, 0, 0], ["Fe", "8c", 0.25, 0.25, 0.25], ["Sb", "24g", 0, 0.1615, 0.3399]], "relaxed_in": "r²SCAN", "starting_structure": "a calculated one from the Materials Project"}, "ground_state": {"method": "r²SCAN", "program": "dft", "energy_above_hull_meV_per_atom": 49, "magnetic_order": "antiferromagnetic"}, "notes_on_the_results": {"notes": ["It isn't an altermagnet, since a translation takes one spin's atoms to the other's, which makes the two spins' bands the same at every k-point. Of the orders that were searched, the best altermagnet lies 22 meV per Fe higher. That compares the best order of each sort on the structure and k-points of the search's rougher runs, and so leaves out what each gains by relaxing."]}}